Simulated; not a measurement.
{"formula": "Sr4Ca4Mn7TiO24", "space_group": "Cm", "property": "magnetic ordering temperature, exchange couplings and magnons", "method": {"name": "r²SCAN linear response, with a classical Monte Carlo", "program": "The DFT code and UppASD 6.0.2"}, "notes": ["These values belong to the calculated collinear order, which may well not be the real one, and another order would have others.", "The spins are turned slightly, with all the electrons free to relax, and the energy is mapped on E = −Σ J e·e over pairs of unit vectors, so a positive J favours parallel spins.", "The response leaves out the U with which the crystal was relaxed.", "The model leaves out anisotropy, which can hold a collinear order against a small gain.", "The Curie–Weiss temperature is much rougher than an ordering temperature, and can have the wrong sign where couplings compete.", "A coupling's neighbours are the number of such pairs that an atom of its first site has, on average.", "With the same couplings, quantum spins S would have mean-field and Curie–Weiss temperatures (S + 1)/S times as large as these classical ones.", "An element's sites are numbered as they come in the structure.", "The remaining notes are on the crystal's structure and ground state.", "In our tests on oxides, the gap in r²SCAN with a U missed measured ones by 0.5 eV on average, and was about as often too wide as too narrow.", "r²SCAN+U can choose the wrong magnetic order, or give one to a crystal that really has none."], "caution": "Some of these results are doubtful; see the notes after them.", "values": {"curie_temperature_K": null, "mean_field_temperature_K": 160, "curie_weiss_temperature_K": -252, "model_keeps_the_order": false, "magnon_bandwidth_meV": null, "mean_spins_with_what_they_induce_μB": {"Mn1": 2.94, "Mn2": 2.92, "Mn3": 2.92, "Mn4": 2.91, "Mn5": 2.94}, "chief_couplings": [{"pair": "Mn2–Mn3", "distance_Å": 3.73, "neighbours": 1, "spins": "opposed", "J_meV": -7.0}, {"pair": "Mn4–Mn5", "distance_Å": 3.73, "neighbours": 1, "spins": "opposed", "J_meV": -6.5}, {"pair": "Mn4–Mn5", "distance_Å": 3.79, "neighbours": 1, "spins": "opposed", "J_meV": -12.4}, {"pair": "Mn1–Mn4", "distance_Å": 3.79, "neighbours": 4, "spins": "opposed", "J_meV": -10.2}, {"pair": "Mn2–Mn4", "distance_Å": 3.79, "neighbours": 4, "spins": "opposed", "J_meV": -10.6}, {"pair": "Mn3–Mn5", "distance_Å": 3.79, "neighbours": 4, "spins": "opposed", "J_meV": -12.3}]}, "structure": {"cell": {"a": 10.749, "b": 10.666, "c": 7.522, "beta": 90.02}, "sites": [["Sr", "2a", 0, 0, 0], ["Sr", "2a", 0.5016, 0, 0.4972], ["Sr", "4b", 0.2523, 0.2518, 0], ["Ca", "2a", 0.0018, 0, 0.4973], ["Ca", "2a", 0.4974, 0, 0.9998], ["Ca", "4b", 0.249, 0.2534, 0.4977], ["Mn", "2a", 0.2514, 0, 0.2506], ["Mn", "2a", 0.7512, 0, 0.251], ["Mn", "2a", 0.7513, 0, 0.7467], ["Mn", "4b", 0.0008, 0.25, 0.2509], ["Mn", "4b", 0.5008, 0.25, 0.7466], ["Ti", "2a", 0.2512, 0, 0.7459], ["O", "2a", 0.2734, 0, 0.4945], ["O", "2a", 0.2294, 0, 0.0032], ["O", "2a", 0.7205, 0, -0.0009], ["O", "2a", 0.781, 0, 0.4987], ["O", "4b", 0.0238, 0.2513, -0.0005], ["O", "4b", 0.1265, 0.1253, 0.2842], ["O", "4b", 0.1242, 0.1271, 0.7182], ["O", "4b", 0.1298, 0.372, 0.7173], ["O", "4b", 0.13, 0.3719, 0.2798], ["O", "4b", 0.38, 0.1222, 0.2208], ["O", "4b", 0.3765, 0.3754, 0.7718], ["O", "4b", 0.3767, 0.3754, 0.2267], ["O", "4b", 0.3812, 0.1245, 0.7728], ["O", "4b", 0.4692, 0.251, 0.4983]], "relaxed_in": "r²SCAN+U (U = 1.7 eV on Mn and 1.4 eV on Ti)", "starting_structure": "a calculated one from the Alexandria database"}, "ground_state": {"method": "r²SCAN+U", "program": "dft", "energy_above_hull_meV_per_atom": 38, "magnetic_order": "ferrimagnetic", "kind_of_order_is_decided_in_this_method": false}, "notes_on_the_results": {"notes": ["In this calculation it is an insulator.", "All of one atom's couplings add up to: Mn1 +20.6, Mn2 +42.7, Mn3 +54.3, Mn4 +52.7, Mn5 +23.1 meV. In such a sum each counts as positive where it favours this order. The model fades them out between 7 and 14 Å, and each sum is of the faded ones, though the chief couplings are given whole. Couplings that aren't listed change these sums markedly. In the model, parallel spins lie 52 meV per spin above this order, with the structure held.", "Cooled in UppASD, the model ends in a spiral or canted state, 0.11 meV per spin below this order. That gain is 0.6% of the cooled state's energy. In that state the Mn4–Mn5 pairs at 3.73 Å that are opposed in this order have a mean cosine of −0.60, and the Mn1–Mn5 pairs at 5.32 Å that are parallel in this order have a mean cosine of +0.24.", "In a classical Monte Carlo (UppASD) the cooled state orders at 83 K, against 160 K in mean field. Since that state isn't the collinear order that was calculated, only the mean-field figure, which is nearly the same for both, is given as a value. In a ferrimagnet the Curie–Weiss temperature describes only the susceptibility far above the transition, and says little about the transition itself.", "The response is on a k-mesh of 54 points, with a smearing of 0.05 eV.", "For Cr, Mn, Fe and Ni, r²SCAN's couplings are usually too strong (judging by Alaei et al., arXiv:2504.15764). Classical spins order too low, which partly hides that in the temperature.", "The remaining notes are on the crystal's structure and ground state.", "The crystal's relaxation moved far from the starting structure.", "The magnetic order is undecided, since the lowest states are too close to rank with confidence.", "In rougher runs, whose k-points may differ, another magnetic order lies only 1.3 meV per Mn above the one that is given, and has a gap in r²SCAN+U that is about 0.3 eV narrower."]}, "run_times": {"this_property": ["r²SCAN single point (40 atoms, 32 k-points, spin-polarised, light settings): 27 s on 16 vCPUs (Intel Xeon).", "r²SCAN single point with exchange couplings (40 atoms, 54 k-points, spin-polarised): 11 min on 16 vCPUs (Intel Xeon).", "UppASD, classical Heisenberg Monte Carlo temperature scan with the model's ground state (7 spins and 619 couplings per cell, supercells of some thousands of spins): 2.8 min on 2 vCPUs (AMD EPYC).", "Together these used 3.2 vCPU-hours."]}}